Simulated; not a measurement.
{"formula": "Eu5(BO3)3Cl", "space_group": "C222_1", "property": "band gap", "method": {"name": "HSE06, without phonons or spin–orbit coupling", "program": "our DFT code", "known_error": "In our tests on three rock-salt chalcogenides of divalent europium, HSE06's gap was 1 to 1.5 eV narrower than the measured one, and we have no test on its other compounds."}, "notes": ["With divalent europium this gap depends on the code: VASP's is usually about 0.3 eV narrower than our DFT code's.", "HSE06 with spin–orbit coupling isn't set up here for magnets.", "Coordinates of k are in the reciprocal axes of the conventional cell.", "The remaining notes are on the crystal's structure and ground state.", "r²SCAN can make the volume of a compound of divalent Eu 5% too small.", "r²SCAN puts europium's filled 4f states too high, so the real gap may be much wider than r²SCAN's.", "r²SCAN can choose the wrong magnetic order, or give one to a crystal that really has none."], "caution": "The crystal's structure or ground state is in some doubt; see the notes after the results.", "structure": {"cell": {"a": 9.958, "b": 14.168, "c": 7.365}, "sites": [["Eu", "4a", 0.238, 0, 0], ["Eu", "4b", 0, 0.3645, 0.25], ["Eu", "4b", 0, 0.6372, 0.25], ["Eu", "8c", 0.1325, 0.1272, 0.5616], ["B", "4a", 0.6289, 0, 0], ["B", "8c", 0.1988, 0.2129, 0.9698], ["O", "4a", 0.4891, 0, 0], ["O", "8c", 0.1196, 0.147, 0.8848], ["O", "8c", 0.1469, 0.3005, 0.0117], ["O", "8c", 0.1676, 0.3074, 0.5096], ["O", "8c", 0.1952, 0.4994, 0.1638], ["Cl", "4b", 0, 0.0507, 0.25]], "relaxed_in": "r²SCAN", "starting_structure": "a calculated one from the Materials Project"}, "values": {"band_gap_eV": 2.33, "gap_type": "direct", "valence_top_at": "Γ", "conduction_bottom_at": "Γ", "least_direct_gap_eV": 2.33, "band_gap_with_spin_orbit_eV": null}, "ground_state": {"method": "r²SCAN", "program": "our DFT code", "energy_above_hull_meV_per_atom": 26, "band_gap_eV": 0.4, "magnetic_order": "ferromagnetic"}, "notes_on_the_results": {"notes": ["Both edges belong to the majority spin.", "The valence bands are as high at a point near k = (0, 0.67, 0), to within 0.01 eV.", "The remaining notes are on the crystal's structure and ground state.", "Going by its formulas, the lowest mixture of competing phases holds more trivalent Eu than the crystal does. r²SCAN binds that ion too weakly, and so puts the crystal too low against that mixture."]}, "run_times": {"this_property": ["Our DFT code, HSE06 single point with band energies (36 atoms, 3×3×3 k-mesh, bands at 6 k-points, spin-polarised): 98 s on 32 vCPUs (AMD EPYC)."]}}